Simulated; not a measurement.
{"formula": "K2NpS4", "space_group": "I4/mmm", "property": "Mössbauer parameters", "of": {"nucleus": "237Np"}, "method": {"name": "r²SCAN+rVV10", "program": "dft", "known_error": "In our tests its isomer shifts missed 6 measured ones by 6 mm/s on average, of a range of 92."}, "notes": ["The parameters are for atoms at rest. They are calculated with harder PAW data than usual. Velocities are for the γ ray of 59.54 keV. The coupling is eQVzz, for the ground level's tabulated quadrupole moment Q of +3886 mb (Stone, IAEA, INDC(NDS)-0833, 2021).", "The isomer shift is against NpAl₂, from the density at the nucleus by a straight line that is fitted to the measured shifts of 6 sites. So few sites, of which only one is in a metal, make the known error itself unsure. The one of Np(VI) was missed by 16 mm/s when it was left out of the fit. We haven't compared this nucleus's calculated couplings with measured ones.", "Spin–orbit coupling is left out, which can move the gradients at and beside Np. In our tests it moved some heavy elements' by next to nothing, and Bi's in Bi₂Se₃ by over half.", "The gradients are those of the magnetic state, whose order, uneven filling of the orbitals or slight distortion can give a site a gradient or an asymmetry that the structure's symmetry forbids.", "The remaining notes are on the crystal's structure and ground state.", "A partly filled 5f shell has several states in r²SCAN, and a calculation can end in one that is up to 0.1 eV per atom above the lowest, with another gap and another ranking of the magnetic orders.", "The ground state's moments on neptunium are the spins alone, without the orbital moments that spin–orbit coupling brings. The real moments on neptunium, and their order, may be quite different, or they may vanish.", "r²SCAN puts the filled 5f levels of neptunium too high and the empty ones too low, so the real gap may be much wider than r²SCAN's.", "The ground state's two gaps alone don't show whether spin–orbit coupling has inverted the bands.", "With spin–orbit coupling a gap in r²SCAN+rVV10 is usually too narrow, unless the bands are inverted, so it needn't be nearer the real one than the gap without.", "r²SCAN+rVV10 can choose the wrong magnetic order, or give one to a crystal that really has none."], "structure": {"cell": {"a": 5.104, "c": 15.663}, "sites": [["K", "4e", 0, 0, 0.3576], ["Np", "2a", 0, 0, 0], ["S", "4c", 0, 0.5, 0], ["S", "4e", 0, 0, 0.1552]], "relaxed_in": "r²SCAN+rVV10", "starting_structure": "a calculated one from the Alexandria database"}, "values": {"sites": {"Np": {"isomer_shift_mm_per_s": -35, "quadrupole_coupling_mm_per_s": null}}}, "ground_state": {"method": "r²SCAN+rVV10", "program": "dft", "energy_above_hull_meV_per_atom": 169, "magnetic_order": "antiferromagnetic"}, "notes_on_the_results": {"notes": ["At Np the calculation gives a quadrupole coupling eQVzz of −23.57 mm/s, from Vzz = −12.0 along c (towards a neighbouring S) and η = 0.00, with Vzz in 10²¹ V/m².", "No quadrupole coupling is given as a value, since the f shell may be partly filled, and this calculation can't be relied on for which of its orbitals are filled.", "No hyperfine field is given, since at Np it usually comes mostly from the 5f electrons' orbital moment, which needs spin–orbit coupling."]}, "run_times": {"this_property": ["r²SCAN+rVV10 single point with electric field gradients (14 atoms, 256 k-points, spin-polarised, 800 eV cutoff): 2.2 min on 16 vCPUs (Intel Xeon)."]}}